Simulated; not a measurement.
{"material": "amorphous SiO₂/largely crystalline HfO₂ with an oxide layer of 75% Ca and 25% Ti", "family": "dipole layers between amorphous silica and largely crystalline hafnia", "design": {"dopant": "Ti", "codopant": "Ca", "share": 75}, "added_cations_1e14_per_cm2": {"Ca": 5.44, "Ti": 1.81}, "method": "Learned potentials made this structure. NEP89 quenched the two films, and PET-MAD relaxed them, and then, with every mass set to 25 u, melted the middle of the stack at 5000 K, held it at 3200 K for 4.5 ps, cooled it to 1400 K in 9 ps and then to 100 K, and relaxed it. r²SCAN at 500 eV (PAW, Γ point, dipole correction) then relaxed it for up to 12 steps, towards 0.12 eV/Å. Atoms tagged 0 stayed where the potentials put them, and those tagged 2 moved as one body. The undoped stacks' and crystalline oxides' values were calculated beforehand in the DFT code, with the same PAW files. A threshold shift is the vacuum step of a blank, which is the same stack with a layer of HfO₂, less this stack's.", "check_against_measurements": "This method missed its check: for six elements, differences between mean shifts were 0.32 V off, where 0.25 was allowed and predicting no change gives 0.44. That supports a large change's direction, and not its size. The other quantities are unchecked. No measured shift was compared for Ca. Measured with Ti alone, in other stacks: about +0.25 V for 1 nm of its oxide (Maeng et al., Applied Physics Letters 96, 082905, 2010).", "limits": "There is no silicon channel, gate metal or fixed charge, and the layer was put at the interface by hand. The potentials have no explicit long-range electrostatics. PET-MAD's energies favour large dipoles more than r²SCAN's do, so it probably exaggerates differences between layers. The slab's free faces can set its gap. The melt's height is fixed by an assumed volume for each oxide, which the added thickness mostly repeats.", "note": "This is one small glass. Its step scatters from glass to glass by 0.6 to 1.2 V, depending on the layer, so only the mean of many is a prediction. A state's shares are as the DFT code divides it among the atoms, and another division would give other shares.", "zero_of_the_shifts": "The blank only adds HfO₂ to HfO₂, which should shift nothing, yet its vacuum step lies 0.26 ± 0.05 V from that of the stack with no layer, for an unknown cause. So the zero of these shifts is unsure by about that much, and those from the blank were mostly more negative than the measured ones.", "threshold_shift_of_all_cells_V": {"mean": -0.563, "standard_error": 0.072, "cells": 128, "mean_from_the_stack_with_no_layer": -0.298}, "r2SCAN": {"vacuum_step_hafnia_less_silica_eV": -0.86, "slab_gap_eV": 2.86, "highest_filled_state_shares": {"O": 0.94, "Si": 0.03, "Hf": 0.0, "Ti": 0.0, "Ca": 0.01}, "lowest_empty_state_shares": {"O": 0.21, "Si": 0.01, "Hf": 0.03, "Ti": 0.74, "Ca": 0.01}, "threshold_shift_V": -0.056, "largest_force_left_eV_per_angstrom": 0.397, "dopants": {"Ca": {"effective_coordination_number": 5.06, "oxygen_bond_angstrom": 2.33, "share_of_its_oxygens_on_Si": 0.69, "share_of_its_oxygens_on_Hf": 0.5}, "Ti": {"effective_coordination_number": 4.18, "oxygen_bond_angstrom": 1.864, "share_of_its_oxygens_on_Si": 0.44, "share_of_its_oxygens_on_Hf": 0.56}}, "Si_O_Si_bridges": 38, "oxygens_on_one_Si": 20, "O_O_bonds": 0}, "structure_from_the_learned_potentials": {"cell_angstrom": [10.5, 10.5, 29.0], "elements": "O O O O O O O O O O Si O O Si O Si O Si Si Si O O Si O Si Si O O O O O O O O O Si Si Si Si O O O O Si Si Si Si O O O O O O Si O Si Si Si O Si Si O O O Si O O O O O O O O O Hf O O Hf O O O O Hf Hf O Hf Hf O O O O O O O Hf Hf Hf O O O Hf O O O O Hf O O O O O Hf Hf O O O O Hf O O O Hf Hf O O Hf Hf O O O Hf O Hf O O Hf Hf O Hf O Hf O O O O Ti Ca Ca O Ca O Ca O Ca O O O O Ti Ca O O", "tags": "111111010110011001101100110001111110100000001100101011010100010101000000212212122222111121121111122112211112221212222211212122112222211111212211111111111111111111", "positions_angstrom": [[3.049, 1.951, 13.278], [4.532, 6.272, 10.862], [8.572, 9.678, 10.374], [0.434, 0.769, 10.568], [9.72, 3.296, 10.024], [6.808, 2.433, 16.733], [4.453, 9.65, 6.864], [9.021, 9.571, 14.633], [8.537, 1.467, 6.416], [9.757, 5.574, 11.303], [2.266, 3.362, 12.941], [7.376, 3.233, 5.103], [0.946, 4.693, 7.105], [3.902, 1.505, 14.65], [6.007, 0.116, 10.698], [6.876, 3.673, 9.026], [5.668, 2.308, 6.628], [7.809, 6.127, 17.006], [0.576, 2.467, 10.281], [7.638, 4.477, 6.144], [7.549, 4.678, 10.084], [6.973, 2.118, 9.47], [7.037, 1.801, 5.888], [3.736, 7.984, 8.923], [9.489, 0.698, 14.999], [9.927, 10.196, 9.672], [4.227, 7.091, 6.517], [0.634, 2.072, 6.696], [2.06, 8.692, 6.998], [8.128, 10.157, 18.406], [1.263, 2.858, 11.722], [3.326, 4.39, 12.321], [6.53, 10.331, 16.405], [0.154, 1.168, 14.079], [9.636, 7.174, 13.495], [10.15, 5.696, 7.128], [10.203, 8.629, 13.87], [1.544, 3.213, 7.434], [5.978, 0.838, 9.275], [6.539, 0.26, 5.511], [0.088, 8.867, 8.83], [5.784, 6.479, 8.493], [7.687, 3.846, 7.642], [4.573, 2.698, 7.754], [3.814, 5.97, 12.316], [5.058, 7.258, 9.71], [0.469, 8.68, 7.248], [9.09, 5.178, 6.003], [6.27, 8.137, 10.378], [5.279, 3.87, 8.668], [2.563, 6.908, 12.493], [10.352, 9.984, 6.472], [1.53, 3.924, 14.298], [7.054, 9.415, 11.061], [9.738, 0.863, 8.603], [7.677, 2.813, 15.429], [5.798, 6.813, 6.886], [9.185, 4.871, 10.023], [4.536, 1.378, 8.71], [9.944, 0.983, 7.002], [3.575, 8.362, 7.334], [5.016, 5.947, 13.474], [6.461, 5.6, 6.057], [0.826, 8.696, 15.084], [6.073, 9.755, 6.727], [0.298, 9.163, 12.475], [9.519, 5.755, 8.622], [6.605, 8.215, 6.575], [3.15, 3.108, 7.093], [6.627, 10.364, 8.143], [1.504, 2.949, 9.022], [10.481, 7.232, 6.731], [4.616, 1.351, 22.08], [10.257, 2.953, 19.048], [1.113, 8.072, 23.47], [1.111, 9.326, 21.886], [1.098, 8.033, 17.772], [6.362, 5.487, 22.369], [9.143, 3.396, 15.592], [1.116, 6.6, 22.082], [6.362, 4.113, 23.839], [8.109, 9.328, 21.887], [9.863, 5.489, 22.369], [4.615, 2.82, 23.471], [5.257, 0.822, 14.128], [1.112, 4.239, 19.718], [9.621, 1.152, 18.544], [9.873, 5.2, 20.278], [8.113, 6.603, 22.079], [2.271, 2.482, 17.168], [2.861, 0.077, 20.288], [1.116, 4.075, 21.89], [2.892, 8.017, 19.598], [8.078, 4.883, 17.958], [2.119, 9.357, 16.466], [1.044, 9.095, 19.674], [3.086, 1.389, 18.682], [2.865, 1.673, 23.897], [2.862, 4.114, 23.848], [7.892, 2.109, 19.155], [6.408, 1.024, 18.118], [9.858, 1.674, 23.897], [2.865, 6.924, 23.897], [9.816, 0.573, 16.586], [4.529, 10.393, 18.183], [5.159, 4.828, 15.139], [2.782, 5.424, 20.205], [6.362, 9.364, 23.845], [8.113, 1.356, 22.071], [4.613, 6.603, 22.078], [9.76, 8.2, 19.712], [9.86, 0.238, 22.37], [4.535, 4.19, 19.732], [6.362, 6.922, 23.896], [9.863, 6.924, 23.895], [4.619, 9.327, 21.884], [4.61, 4.075, 21.888], [2.862, 0.238, 22.369], [1.504, 0.017, 18.106], [4.946, 2.397, 18.808], [1.112, 1.351, 22.086], [2.828, 6.562, 18.081], [4.614, 8.072, 23.469], [10.209, 0.221, 20.173], [2.863, 9.365, 23.838], [8.113, 2.822, 23.466], [4.545, 9.215, 19.872], [6.31, 10.442, 20.218], [8.113, 4.08, 21.884], [6.368, 1.671, 23.894], [8.112, 8.072, 23.47], [9.861, 4.116, 23.841], [6.365, 0.235, 22.369], [6.414, 4.806, 20.246], [3.023, 0.378, 15.419], [8.254, 4.042, 19.692], [7.819, 8.744, 19.759], [7.757, 7.528, 17.858], [1.113, 2.824, 23.474], [6.346, 6.004, 16.21], [2.864, 5.486, 22.374], [9.858, 9.365, 23.842], [5.967, 7.926, 19.555], [7.985, 1.326, 14.648], [1.512, 4.974, 17.76], [2.247, 3.933, 16.175], [9.517, 8.492, 16.892], [5.719, 8.234, 16.937], [3.35, 5.359, 16.017], [0.66, 7.21, 11.487], [3.508, 8.016, 16.792], [7.255, 7.152, 13.574], [6.752, 3.796, 14.5], [1.487, 0.427, 12.644], [2.677, 2.913, 19.879], [8.889, 6.442, 15.857], [6.055, 8.491, 14.763], [7.223, 9.254, 12.623], [6.607, 10.153, 14.596], [9.908, 5.048, 14.399], [4.493, 5.529, 18.315], [4.041, 3.005, 15.337]]}, "structure_after_r2SCAN": {"cell_angstrom": [10.5, 10.5, 29.0], "elements": "O O O O O O O O O O Si O O Si O Si O Si Si Si O O Si O Si Si O O O O O O O O O Si Si Si Si O O O O Si Si Si Si O O O O O O Si O Si Si Si O Si Si O O O Si O O O O O O O O O Hf O O Hf O O O O Hf Hf O Hf Hf O O O O O O O Hf Hf Hf O O O Hf O O O O Hf O O O O O Hf Hf O O O O Hf O O O Hf Hf O O Hf Hf O O O Hf O Hf O O Hf Hf O Hf O Hf O O O O Ti Ca Ca O Ca O Ca O Ca O O O O Ti Ca O O", "tags": "111111010110011001101100110001111110100000001100101011010100010101000000212212122222111121121111122112211112221212222211212122112222211111212211111111111111111111", "positions_angstrom": [[2.943, 2.034, 12.926], [4.528, 6.298, 10.859], [8.476, 9.753, 10.194], [0.495, 0.825, 10.521], [9.608, 3.229, 9.794], [6.742, 2.487, 16.217], [4.453, 9.65, 6.864], [9.005, 9.717, 14.202], [8.537, 1.467, 6.416], [9.871, 5.411, 11.242], [2.099, 3.422, 12.684], [7.376, 3.233, 5.103], [0.946, 4.693, 7.105], [3.807, 1.633, 14.29], [5.92, 0.081, 10.669], [6.876, 3.673, 9.026], [5.668, 2.308, 6.628], [7.895, 6.232, 16.47], [0.482, 2.463, 10.181], [7.638, 4.477, 6.144], [7.537, 4.699, 10.077], [6.963, 2.117, 9.48], [7.037, 1.801, 5.888], [3.736, 7.984, 8.923], [9.387, 0.877, 14.447], [9.97, 10.21, 9.752], [4.227, 7.091, 6.517], [0.634, 2.072, 6.696], [2.06, 8.692, 6.998], [8.19, 10.191, 17.897], [1.036, 3.097, 11.541], [3.136, 4.525, 12.183], [6.677, 10.335, 15.912], [0.086, 1.224, 13.508], [9.418, 7.359, 12.932], [10.15, 5.696, 7.128], [10.029, 8.786, 13.257], [1.544, 3.213, 7.434], [5.978, 0.838, 9.275], [6.539, 0.26, 5.511], [0.088, 8.867, 8.83], [5.784, 6.479, 8.493], [7.687, 3.846, 7.642], [4.573, 2.698, 7.754], [3.639, 6.084, 12.243], [5.045, 7.252, 9.697], [0.469, 8.68, 7.248], [9.09, 5.178, 6.003], [6.28, 8.115, 10.324], [5.279, 3.87, 8.668], [2.396, 7.077, 12.178], [10.352, 9.984, 6.472], [1.297, 3.882, 14.028], [7.046, 9.422, 10.922], [9.738, 0.863, 8.603], [7.439, 2.957, 14.816], [5.798, 6.813, 6.886], [9.175, 4.8, 9.969], [4.536, 1.378, 8.71], [9.944, 0.983, 7.002], [3.575, 8.362, 7.334], [4.738, 6.105, 13.462], [6.461, 5.6, 6.057], [0.86, 8.899, 14.303], [6.073, 9.755, 6.727], [0.08, 9.288, 11.79], [9.519, 5.755, 8.622], [6.605, 8.215, 6.575], [3.15, 3.108, 7.093], [6.627, 10.364, 8.143], [1.504, 2.949, 9.022], [10.481, 7.232, 6.731], [4.636, 1.378, 21.486], [10.176, 2.999, 18.61], [1.133, 8.099, 22.876], [1.131, 9.353, 21.293], [1.112, 7.916, 17.093], [6.382, 5.514, 21.776], [8.84, 3.701, 14.827], [1.136, 6.628, 21.488], [6.382, 4.14, 23.246], [8.129, 9.355, 21.293], [9.883, 5.516, 21.776], [4.635, 2.847, 22.878], [5.2, 1.037, 13.783], [1.122, 4.199, 19.179], [9.605, 1.208, 18.015], [9.908, 5.252, 19.71], [8.132, 6.63, 21.486], [1.917, 2.468, 16.817], [2.854, 0.084, 19.693], [1.136, 4.102, 21.296], [2.89, 8.017, 18.988], [8.116, 4.952, 17.388], [2.14, 9.241, 15.875], [1.062, 9.089, 19.112], [3.044, 1.372, 18.1], [2.885, 1.7, 23.304], [2.882, 4.141, 23.254], [7.863, 2.153, 18.602], [6.422, 1.055, 17.56], [9.878, 1.701, 23.303], [2.885, 6.951, 23.304], [9.706, 0.876, 16.036], [4.531, 10.385, 17.58], [4.921, 4.935, 15.143], [2.88, 5.438, 19.506], [6.382, 9.391, 23.251], [8.133, 1.383, 21.477], [4.633, 6.63, 21.484], [9.794, 8.229, 19.149], [9.88, 0.265, 21.777], [4.555, 4.148, 19.097], [6.382, 6.949, 23.303], [9.883, 6.951, 23.302], [4.639, 9.354, 21.291], [4.63, 4.102, 21.295], [2.882, 0.265, 21.776], [1.505, -0.103, 17.481], [4.898, 2.356, 18.227], [1.132, 1.378, 21.493], [2.754, 6.505, 17.471], [4.634, 8.099, 22.876], [10.286, 0.254, 19.597], [2.883, 9.392, 23.245], [8.133, 2.849, 22.872], [4.534, 9.223, 19.282], [6.306, 10.441, 19.626], [8.133, 4.107, 21.29], [6.388, 1.698, 23.3], [8.132, 8.1, 22.877], [9.881, 4.143, 23.247], [6.385, 0.262, 21.775], [6.393, 4.837, 19.618], [2.957, 0.393, 14.925], [8.289, 4.093, 19.111], [7.833, 8.75, 19.196], [7.825, 7.606, 17.366], [1.133, 2.851, 22.88], [6.437, 6.212, 15.67], [2.884, 5.513, 21.78], [9.878, 9.392, 23.248], [5.943, 7.926, 18.949], [7.879, 1.476, 14.061], [1.328, 5.019, 17.298], [1.983, 3.941, 15.789], [9.5, 8.647, 16.337], [5.738, 8.342, 16.446], [2.934, 5.483, 15.466], [0.569, 7.237, 10.968], [3.566, 7.964, 16.267], [6.961, 7.104, 13.384], [6.274, 3.864, 14.105], [1.675, 0.128, 12.642], [2.708, 2.889, 19.355], [8.979, 6.615, 15.353], [5.683, 8.696, 14.266], [7.264, 9.285, 12.469], [6.486, 10.25, 14.097], [9.886, 5.234, 13.721], [4.433, 5.166, 17.35], [3.803, 3.051, 15.13]]}, "run_times": ["melt and quench of 2 cells with the learned potential PET-MAD, 64 runs (162 atoms): 3,599 to 6,695 s each on 4 vCPUs (AMD EPYC, Intel Xeon).", "r²SCAN relaxation, 128 runs (162 atoms): 122 to 796 s each on 16 vCPUs (AMD EPYC, Intel Xeon).", "HSE06 single point, 4 runs (162 atoms): 448 to 781 s each on 16 vCPUs (AMD EPYC, Intel Xeon)."]}